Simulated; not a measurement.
{"subject": "A step of wet etching: the Si–F bond of Si(SiH₃)₃–F, attacked in water by water, with 6 further water molecules", "context": "The cluster is a free molecule that stands for one site of silicon after a halogen's etch, with no lattice to hold it. The etchant is met in rinses and every aqueous bath. Clusters and etchants are crossed systematically, so this needn't be a workable etch, and one step's rate isn't a film's etch rate.", "cluster_smiles": "[SiH3][Si:1]([SiH3])([SiH3])[F:2]", "etchant_smiles": "[OH2:3]", "numbered_atoms": "1 is the centre, 2 leaves it, and 3 or an atom like it attacks. Protons on N, O, S and halogens are free to move, so the names are of the starting forms.", "total_charge": 0, "method": {"search": "A learned potential (OrbMol-v2), with a correction for the solvent that we fitted to DFT, searched at random for the complexes, intermediates and saddles, with protons passing directly or by way of the other molecules. It kept only paths on which the named etchant breaks the named bond, though a water may bind the centre too, and which leave the cluster's other bonds whole. So an attack by another of the molecules, on another bond or on a capping group may be faster. Most of that search ran on a quicker network that we taught to copy the potential, which then refined the lowest. All structures are closed shells, so no path by way of radicals, or of the solid's own electrons and holes, was searched.", "structures_and_vibrations": "B3LYP-D4 in PySCF, in a C-PCM continuum of water with SMD's radii (but at least 2 Å for metals), then converged the lowest candidates, followed each saddle downhill to both its ends by relaxations in short steps, and gave the vibrations, by differences of its forces. Its basis is def2-SVP on H to F, and def2-TZVP on heavier atoms without the main groups' f functions, with diffuse functions on N, chalcogens and halogens. Every structure, vibration and energy here is from DFT or beyond. ", "energies": "Final energies are single points by PySCF, in the def2-TZVPD basis with density fitting, in SMD's continuum of water at 25 °C, with SMD18's radii for Br and I and at least 2 Å for each metal. Elements past Kr have def2's scalar-relativistic core potentials, and there is no other relativity, no spin–orbit coupling and no counterpoise correction. The second continuum is C-PCM, with 1.2 times the van der Waals radii (1.32 Å for H, and at least 2.4 Å for metals) and no surface tensions. The values in a vacuum are on the same structures. There most ions with two or more negative charges don't bind their last electrons, which only the basis holds in. CCSD(T) is a composite estimate of its basis limit in a vacuum, with ωB97M-V's solvation energy added: Hartree–Fock in quadruple zeta, MP2's correlation extrapolated from triple and quadruple zeta (both by PySCF), and Psi4's DLPNO-CCSD(T) less its local MP2 in triple zeta, with its normal cut-offs, but for a tight one on pairs and looser ones on triples. The bases are jun-cc-pV(n+d)Z for H, B to F and Al to Cl, cc-pwCVnZ for the d block, and aug-cc-pwCVnZ less its highest diffuse shell for the heavier p block, with core potentials from Cu on. The d block's outer cores and the heavier p block's d shells are correlated, and other cores are frozen. On 14 small reactions of ours, the local approximation was 0.014 eV (0.6% of their mean size) from canonical CCSD(T) on average, and at most 0.04 eV (3%), and bound every complex a little too weakly.", "charges_and_bond_orders": "Charges, Wiberg's bond orders (both in intrinsic atomic orbitals) and frontier levels are ωB97M-V's in SMD. Atoms are numbered by their lines in that point's own structure, and angles are in degrees.", "free_energies": "A free energy adds to each method's energy the zero-point and thermal terms of a rigid rotor and harmonic oscillator, with Grimme's free-rotor entropy for soft modes, at 1 mol/L. Each state is the lowest arrangement that was found for it, with no symmetry number or entropy of conformers, so values are for one bond. Changes of conformer and of hydrogen bonds, the moves of protons away from an intermediate's centre or within the reactants' and products' complexes, and a metal's uptake of water are all taken to be fast.", "barriers_and_rates": "The barrier is the largest rise in free energy along the path, from the separate reactants, their complex, or any intermediate that is reached before that rise's top. B3LYP-D4, with estimated thermal terms, judges which minima off the path are so reached. But where such a minimum seemed deep enough to raise the barrier, and its way in lay within about 30 kJ/mol of that top, ωB97M-V at 25 °C settles it for all methods. Every method's barrier is along the path that is lowest by ωB97M-V, which needn't be its own lowest. Rates are Eyring's, with no tunnelling or recrossing. The continuum is that of pure water at 25 °C at every temperature, which is a rough stand-in for a hot or concentrated bath, and its own entropy is counted in the energy. Bringing molecules together costs a gas's entropy here, so a barrier from the separate reactants probably grows too fast with temperature, by roughly 15 kJ/mol in 100 K, and these rates give no reliable activation energy."}, "known_errors": "These calculations missed their check against measurements, in every method. On 31 measured rates of molecules in water, ωB97M-V's barriers are 13 kJ/mol (17%) off on average, which is over a hundredfold in rate. It orders 49 of 53 clearly different pairs of molecules' rates rightly, but its differences are about as far off as the measured ones are large. Against 19 etch rates of Si, Ge and their compounds, each taken as one site's barrier, it's 27 kJ/mol (30%) off, and orders only 16 of 21 clear pairs rightly, so it doesn't predict selectivities. Its 22 activation energies are 30 kJ/mol (51%) too low on average. No molecule tested an oxidation, fluoride's attack on Si, or any bond of Si or Ge but Si–O, and nothing tested HfO₂, ZrO₂, a low-k film or any III–V compound but AlN. In our own tests, three new searches in place of the one, with an earlier and less thorough way of following them up, moved 102 barriers by 4 kJ/mol (6%) on average, 13 of them by over 10, and by at most 26. Converging and vibrating the structures again in a triple-zeta basis on every atom moved 21 smaller cases' barriers by 1.2 kJ/mol (1.4%) on average, and by at most 4. The forces leave out the grid's response. Adding it, on a finer grid, moved 34 structures' free energies by 0.3 kJ/mol on average (0.4% of a typical barrier), and by at most 3.", "separate_reactants": {"about": "The zero of every level is the cluster alone at 1 mol/L, and the etchant together with its waters at 7.9 mol/L, which is pure water's 55.3 shared among such clusters, each in the continuum.", "cluster": {"centre": "Si2", "centre's_charge": 0.55, "centre's_neighbours": [{"atoms": "Si2–F1", "group": "F, which leaves", "length_ang": 1.655, "bond_order": 0.59, "charge": -0.59, "hydrogen_bonds_accepted": 0}, {"atoms": "Si2–Si3", "group": "SiH₃", "length_ang": 2.353, "bond_order": 0.97, "charge": 0.38, "angle_from_the_leaving_atom": 108}, {"atoms": "Si2–Si4", "group": "SiH₃", "length_ang": 2.353, "bond_order": 0.97, "charge": 0.38, "angle_from_the_leaving_atom": 108}, {"atoms": "Si2–Si5", "group": "SiH₃", "length_ang": 2.353, "bond_order": 0.97, "charge": 0.38, "angle_from_the_leaving_atom": 108}], "highest_filled_eV": -9.659, "lowest_empty_eV": 0.557}, "etchant_with_its_waters": {"molecules": "7 H₂O", "highest_filled_eV": -11.264}}, "mechanism": "associative: the centre takes a new group, and the bond breaks afterwards", "lowest_path_found": [{"point": "the reactants' complex", "molecules": "Si₄H₉F + 7 H₂O", "free_energy_at_25_C_kJ_per_mol": {"ωB97M-V": 18.4, "PBE0-D3(BJ)": 23.1, "r²SCAN-D4": 22.4, "LC-ωPBE-D3(BJ)": 19.4, "ωB97M-V in C-PCM": 21.1}, "energy_without_thermal_terms_by_ωB97M-V_kJ_per_mol": -36.9, "centre": "Si2", "centre's_charge": 0.55, "centre's_neighbours": [{"atoms": "Si2–F5", "group": "F, which leaves", "length_ang": 1.678, "bond_order": 0.54, "charge": -0.62, "hydrogen_bonds_accepted": 0}, {"atoms": "Si2–Si1", "group": "SiH₃", "length_ang": 2.349, "bond_order": 0.97, "charge": 0.39, "angle_from_the_leaving_atom": 105}, {"atoms": "Si2–Si3", "group": "SiH₃", "length_ang": 2.353, "bond_order": 0.97, "charge": 0.38, "angle_from_the_leaving_atom": 104}, {"atoms": "Si2–Si4", "group": "SiH₃", "length_ang": 2.353, "bond_order": 0.97, "charge": 0.39, "angle_from_the_leaving_atom": 103}]}, {"point": "saddle 1", "what": "Between the two ends of its descents, Si2–O7 forms and H23 moves from O7 to O6.", "unstable_mode_per_cm": "292i", "that_mode_mostly_changes": ["O7–H23", "O6–H23"], "free_energy_at_25_C_kJ_per_mol": {"ωB97M-V": 52.3, "PBE0-D3(BJ)": 51.1, "r²SCAN-D4": 47.8, "LC-ωPBE-D3(BJ)": 46.9, "ωB97M-V in C-PCM": 62.5}, "energy_without_thermal_terms_by_ωB97M-V_kJ_per_mol": -1.0, "note": "By ωB97M-V, with the thermal terms, it lies under a neighbouring minimum, and so is no barrier from that side.", "centre": "Si2", "centre's_charge": 0.57, "centre's_neighbours": [{"atoms": "Si2–F5", "group": "F, which leaves", "length_ang": 1.804, "bond_order": 0.39, "charge": -0.68, "hydrogen_bonds_accepted": 0}, {"atoms": "Si2–Si1", "group": "SiH₃", "length_ang": 2.35, "bond_order": 0.96, "charge": 0.36, "angle_from_the_leaving_atom": 88}, {"atoms": "Si2–Si3", "group": "SiH₃", "length_ang": 2.351, "bond_order": 0.95, "charge": 0.36, "angle_from_the_leaving_atom": 89}, {"atoms": "Si2–Si4", "group": "SiH₃", "length_ang": 2.351, "bond_order": 0.96, "charge": 0.37, "angle_from_the_leaving_atom": 90}, {"atoms": "Si2–O7", "group": "OH", "length_ang": 1.976, "bond_order": 0.38, "charge": -0.8, "hydrogen_bonds_accepted": 2, "angle_from_the_leaving_atom": 177}], "other_changing_bonds": [{"atoms": "O6–H23", "length_ang": 1.126, "bond_order": 0.51}, {"atoms": "O7–H23", "length_ang": 1.312, "bond_order": 0.34}]}, {"point": "intermediate 1", "what": "an adduct", "molecules": "Si₄H₁₀OF⁻ + H₃O⁺ + 5 H₂O", "free_energy_at_25_C_kJ_per_mol": {"ωB97M-V": 56.1, "PBE0-D3(BJ)": 55.0, "r²SCAN-D4": 51.9, "LC-ωPBE-D3(BJ)": 51.1, "ωB97M-V in C-PCM": 67.4}, "energy_without_thermal_terms_by_ωB97M-V_kJ_per_mol": -1.0, "centre": "Si2", "centre's_charge": 0.58, "centre's_neighbours": [{"atoms": "Si2–F5", "group": "F, which leaves", "length_ang": 1.826, "bond_order": 0.37, "charge": -0.68, "hydrogen_bonds_accepted": 0}, {"atoms": "Si2–Si1", "group": "SiH₃", "length_ang": 2.35, "bond_order": 0.95, "charge": 0.36, "angle_from_the_leaving_atom": 86}, {"atoms": "Si2–Si3", "group": "SiH₃", "length_ang": 2.351, "bond_order": 0.95, "charge": 0.36, "angle_from_the_leaving_atom": 88}, {"atoms": "Si2–Si4", "group": "SiH₃", "length_ang": 2.351, "bond_order": 0.95, "charge": 0.36, "angle_from_the_leaving_atom": 88}, {"atoms": "Si2–O7", "group": "OH", "length_ang": 1.924, "bond_order": 0.42, "charge": -0.82, "hydrogen_bonds_accepted": 2, "angle_from_the_leaving_atom": 177}]}, {"point": "held point 1", "what": "No clearly lower saddle was found for this part, in which Si2–F5 breaks. So B3LYP-D4 held that bond at a series of lengths, and relaxed each structure from its neighbour, starting from an arrangement that the learned potential had searched for. This is that scan's highest point.", "scan's_lengths_ang": [1.84, 1.96, 2.12, 2.28, 2.44], "scan's_B3LYP-D4_energies_above_a_minimum_with_the_bond_whole_kJ_per_mol": [4.8, 1.3, -2.4, -7.1, -12.3], "free_energy_at_25_C_kJ_per_mol": {"ωB97M-V": 57.2, "PBE0-D3(BJ)": 54.0, "r²SCAN-D4": 47.4, "LC-ωPBE-D3(BJ)": 58.0, "ωB97M-V in C-PCM": 80.3}, "energy_without_thermal_terms_by_ωB97M-V_kJ_per_mol": -1.4, "centre": "Si2", "centre's_charge": 0.73, "centre's_neighbours": [{"atoms": "Si2–F5", "group": "F, which leaves", "length_ang": 1.84, "bond_order": 0.33, "charge": -0.62, "hydrogen_bonds_accepted": 2}, {"atoms": "Si2–Si1", "group": "SiH₃", "length_ang": 2.353, "bond_order": 0.93, "charge": 0.32, "angle_from_the_leaving_atom": 91}, {"atoms": "Si2–Si3", "group": "SiH₃", "length_ang": 2.453, "bond_order": 0.81, "charge": 0.19, "angle_from_the_leaving_atom": 173}, {"atoms": "Si2–Si4", "group": "SiH₃", "length_ang": 2.353, "bond_order": 0.93, "charge": 0.32, "angle_from_the_leaving_atom": 90}, {"atoms": "Si2–O7", "group": "OH", "length_ang": 1.724, "bond_order": 0.64, "charge": -0.83, "hydrogen_bonds_accepted": 2, "angle_from_the_leaving_atom": 86}]}, {"point": "the products' complex", "molecules": "Si₄H₁₀O + HF + 6 H₂O", "free_energy_at_25_C_kJ_per_mol": {"ωB97M-V": 26.7, "PBE0-D3(BJ)": 12.6, "r²SCAN-D4": 15.8, "LC-ωPBE-D3(BJ)": 18.1, "ωB97M-V in C-PCM": 31.3}, "energy_without_thermal_terms_by_ωB97M-V_kJ_per_mol": -22.8, "centre": "Si2", "centre's_charge": 0.5, "centre's_neighbours": [{"atoms": "Si2–F5", "group": "FH, which leaves", "length_ang": 5.593, "bond_order": 0, "charge": -0.61, "hydrogen_bonds_accepted": 1}, {"atoms": "Si2–Si1", "group": "SiH₃", "length_ang": 2.355, "bond_order": 0.96, "charge": 0.37}, {"atoms": "Si2–Si3", "group": "SiH₃", "length_ang": 2.356, "bond_order": 0.95, "charge": 0.35}, {"atoms": "Si2–Si4", "group": "SiH₃", "length_ang": 2.349, "bond_order": 0.97, "charge": 0.39}, {"atoms": "Si2–O7", "group": "OH", "length_ang": 1.675, "bond_order": 0.74, "charge": -0.88, "hydrogen_bonds_accepted": 1}]}], "barrier": {"at_25_C_kJ_per_mol": {"ωB97M-V": 57.2, "PBE0-D3(BJ)": 55.0, "r²SCAN-D4": 51.9, "LC-ωPBE-D3(BJ)": 58.0, "ωB97M-V in C-PCM": 80.3}, "range_over_the_methods_kJ_per_mol": 28.4, "that_range_as_percent_of_ωB97M-V's_barrier": 50, "by_ωB97M-V_it_runs": "from the separate reactants to held point 1", "its_parts_by_ωB97M-V_kJ_per_mol": {"energy_in_a_vacuum": 37.4, "the_continuum": -38.7, "zero_point_energy": 6.8, "thermal_enthalpy": -2.2, "minus_T_times_entropy": 54.0}, "the_same_rise_by_the_structures'_B3LYP-D4_kJ_per_mol": 69.0}, "rates": [{"celsius": 25, "barrier_by_ωB97M-V_kJ_per_mol": 57.2, "log10_of_the_rate_per_second_in_pure_water": {"ωB97M-V": 2.8, "PBE0-D3(BJ)": 3.2, "r²SCAN-D4": 3.7, "LC-ωPBE-D3(BJ)": 2.6, "ωB97M-V in C-PCM": -1.3}}, {"celsius": 80, "barrier_by_ωB97M-V_kJ_per_mol": 67.7, "log10_of_the_rate_per_second_in_pure_water": {"ωB97M-V": 2.9, "PBE0-D3(BJ)": 3.3, "r²SCAN-D4": 3.7, "LC-ωPBE-D3(BJ)": 2.7, "ωB97M-V in C-PCM": -0.6}}, {"celsius": 160, "barrier_by_ωB97M-V_kJ_per_mol": 83.2, "log10_of_the_rate_per_second_in_pure_water": {"ωB97M-V": 2.9, "PBE0-D3(BJ)": 3.3, "r²SCAN-D4": 3.7, "LC-ωPBE-D3(BJ)": 2.8, "ωB97M-V in C-PCM": 0.1}}], "another_path": {"mechanism": "associative: the centre takes a new group, and the bond breaks afterwards", "points": ["the reactants' complex", {"point": "held point 2", "what": "No lower saddle was found for this part, in which Si2–O12 forms. In its place this is the structure relaxed with Si2–O12 held apart, from which DFT falls to the bonded side when it's let go.", "force_left_on_that_bond_eV_per_ang": 0.11, "free_energy_at_25_C_kJ_per_mol": {"ωB97M-V": 28.3, "PBE0-D3(BJ)": 32.7, "r²SCAN-D4": 33.8, "LC-ωPBE-D3(BJ)": 26.6, "ωB97M-V in C-PCM": 39.8}, "energy_without_thermal_terms_by_ωB97M-V_kJ_per_mol": -13.2, "centre": "Si2", "centre's_charge": 0.52, "centre's_neighbours": [{"atoms": "Si2–F5", "group": "F, which leaves", "length_ang": 1.671, "bond_order": 0.57, "charge": -0.58, "hydrogen_bonds_accepted": 1}, {"atoms": "Si2–Si1", "group": "SiH₃", "length_ang": 2.353, "bond_order": 0.97, "charge": 0.38, "angle_from_the_leaving_atom": 106}, {"atoms": "Si2–Si3", "group": "SiH₃", "length_ang": 2.36, "bond_order": 0.97, "charge": 0.4, "angle_from_the_leaving_atom": 106}, {"atoms": "Si2–Si4", "group": "SiH₃", "length_ang": 2.361, "bond_order": 0.97, "charge": 0.39, "angle_from_the_leaving_atom": 105}, {"atoms": "Si2–O12", "group": "OH₂", "length_ang": 3.766, "bond_order": 0, "charge": -0.85, "hydrogen_bonds_accepted": 0, "angle_from_the_leaving_atom": 167}]}, {"point": "intermediate 2", "what": "an adduct", "molecules": "Si₄H₁₁OF + 6 H₂O", "free_energy_at_25_C_kJ_per_mol": {"ωB97M-V": 23.3, "PBE0-D3(BJ)": 31.8, "r²SCAN-D4": 30.9, "LC-ωPBE-D3(BJ)": 23.6, "ωB97M-V in C-PCM": 28.9}, "energy_without_thermal_terms_by_ωB97M-V_kJ_per_mol": -28.8, "centre": "Si2", "centre's_charge": 0.51, "centre's_neighbours": [{"atoms": "Si2–F5", "group": "F, which leaves", "length_ang": 1.723, "bond_order": 0.48, "charge": -0.61, "hydrogen_bonds_accepted": 1}, {"atoms": "Si2–Si1", "group": "SiH₃", "length_ang": 2.352, "bond_order": 0.97, "charge": 0.39, "angle_from_the_leaving_atom": 97}, {"atoms": "Si2–Si3", "group": "SiH₃", "length_ang": 2.349, "bond_order": 0.97, "charge": 0.4, "angle_from_the_leaving_atom": 100}, {"atoms": "Si2–Si4", "group": "SiH₃", "length_ang": 2.35, "bond_order": 0.97, "charge": 0.39, "angle_from_the_leaving_atom": 100}, {"atoms": "Si2–O12", "group": "OH₂", "length_ang": 2.425, "bond_order": 0.17, "charge": -0.78, "hydrogen_bonds_accepted": 0, "angle_from_the_leaving_atom": 178}]}, {"point": "saddle 2", "what": "Between the two ends of its descents, Si2–F5 breaks and H25 moves from O7 to O11.", "unstable_mode_per_cm": "460i", "that_mode_mostly_changes": ["O11–H25", "O7–H25"], "free_energy_at_25_C_kJ_per_mol": {"ωB97M-V": 62.3, "PBE0-D3(BJ)": 56.9, "r²SCAN-D4": 50.9, "LC-ωPBE-D3(BJ)": 60.5, "ωB97M-V in C-PCM": 70.6}, "energy_without_thermal_terms_by_ωB97M-V_kJ_per_mol": 12.9, "centre": "Si2", "centre's_charge": 0.67, "centre's_neighbours": [{"atoms": "Si2–F5", "group": "F, which leaves", "length_ang": 1.9, "bond_order": 0.3, "charge": -0.63, "hydrogen_bonds_accepted": 2}, {"atoms": "Si2–Si1", "group": "SiH₃", "length_ang": 2.347, "bond_order": 0.95, "charge": 0.35, "angle_from_the_leaving_atom": 89}, {"atoms": "Si2–Si3", "group": "SiH₃", "length_ang": 2.352, "bond_order": 0.94, "charge": 0.33, "angle_from_the_leaving_atom": 90}, {"atoms": "Si2–Si4", "group": "SiH₃", "length_ang": 2.449, "bond_order": 0.83, "charge": 0.2, "angle_from_the_leaving_atom": 175}, {"atoms": "Si2–O7", "group": "OH₂", "length_ang": 1.747, "bond_order": 0.6, "charge": -0.76, "hydrogen_bonds_accepted": 0, "angle_from_the_leaving_atom": 84}], "other_changing_bonds": [{"atoms": "O7–H25", "length_ang": 1.161, "bond_order": 0.46}, {"atoms": "O11–H25", "length_ang": 1.261, "bond_order": 0.37}]}, "the products' complex"], "barrier_at_25_C_kJ_per_mol": {"ωB97M-V": 62.3, "PBE0-D3(BJ)": 56.9, "r²SCAN-D4": 50.9, "LC-ωPBE-D3(BJ)": 60.5, "ωB97M-V in C-PCM": 70.6}}, "net_reaction": {"about": "That bond's reaction with the neutral reagent, between separate molecules in the continuum with no explicit water, each at 1 mol/L but for water, which is pure. Against eight measured equilibria, ωB97M-V's net reactions are 28 kJ/mol (109%) too favourable for the four in which HF replaces a borate's OH, and 6 (47%) off on average for the rest. Against the NBS tables (Wagman et al., J. Phys. Chem. Ref. Data 11, Suppl. 2, 1982), ωB97M-V in SMD hydrates a lone HF 14 kJ/mol (43%) too weakly, and a water 4 kJ/mol (16%) too strongly, which by itself makes the side with HF too high.", "smiles": "F[Si]([SiH3])([SiH3])[SiH3] + O >> F + O[Si]([SiH3])([SiH3])[SiH3]", "free_energy_at_25_C_kJ_per_mol": {"ωB97M-V": 31.5, "PBE0-D3(BJ)": 28.7, "r²SCAN-D4": 32.1, "LC-ωPBE-D3(BJ)": 29.7, "CCSD(T)": 30.8, "ωB97M-V in C-PCM": 28.6}, "energy_without_thermal_terms_by_ωB97M-V_kJ_per_mol": 39.8}, "starts_in_the_search": 9493, "doubts": ["Some of these results are doubtful; see the notes after them."], "series": ["Si–F, with H or SiH₃ on the centre, in which what changes is the number of SiH₃ groups on the centre", "Si(SiH₃)₃–F with each etchant"], "structures_ang": {"the separate cluster": ["F -0.665 1.652 -1.387", "Si -0.177 0.442 -0.370", "Si -0.262 -1.583 -1.567", "Si 2.020 0.928 0.317", "Si -1.659 0.408 1.457", "H 0.639 -1.534 -2.748", "H 0.185 -2.668 -0.656", "H -1.647 -1.870 -2.024", "H 2.937 0.975 -0.852", "H 2.462 -0.149 1.241", "H 2.073 2.232 1.028", "H -1.228 -0.676 2.378", "H -1.630 1.705 2.182", "H -3.047 0.138 1.001"], "the reactants' complex": ["Si -1.697 -2.762 -0.957", "Si 0.542 -2.338 -1.526", "Si 0.848 -0.482 -2.940", "Si 2.055 -2.425 0.275", "F 0.993 -3.643 -2.479", "O 0.077 3.502 -0.770", "O -0.152 -0.289 -0.028", "O -2.872 1.365 1.934", "O -1.943 1.684 -0.654", "O -0.824 -0.393 2.598", "O 1.705 1.639 0.468", "O 1.412 1.177 3.193", "H -1.860 -2.889 0.515", "H -2.581 -1.667 -1.436", "H -2.165 -4.032 -1.580", "H 1.233 -0.941 -4.304", "H 1.925 0.408 -2.434", "H -0.400 0.315 -3.058", "H 2.969 -1.253 0.259", "H 1.344 -2.447 1.579", "H 2.885 -3.657 0.178", "H 0.398 3.694 -1.664", "H -1.282 2.413 -0.783", "H -0.394 -0.440 0.924", "H -0.849 0.331 -0.353", "H -2.601 1.560 1.005", "H -2.863 2.224 2.384", "H -2.513 1.688 -1.437", "H 1.640 1.371 2.253", "H -1.561 0.252 2.485", "H -0.059 0.144 2.910", "H 2.562 1.442 0.062", "H 1.114 0.881 0.223", "H 0.761 2.912 -0.371", "H 2.156 0.655 3.529"], "saddle 1": ["Si 1.429 0.168 -1.175", "Si 0.919 -1.935 -0.260", "Si -0.920 -3.174 -1.044", "Si 2.349 -2.879 1.349", "F 1.930 -2.662 -1.566", "O -2.088 0.264 0.489", "O -0.151 -1.061 1.151", "O 1.487 0.636 2.528", "O -1.316 2.915 -2.139", "O -2.312 0.324 -2.135", "O 0.671 3.193 2.071", "O -1.637 2.809 0.664", "H 2.905 0.377 -1.142", "H 1.026 0.214 -2.609", "H 0.802 1.333 -0.499", "H -1.339 -2.680 -2.388", "H -2.119 -3.110 -0.162", "H -0.562 -4.611 -1.211", "H 3.656 -2.162 1.374", "H 1.802 -2.843 2.736", "H 2.649 -4.303 1.026", "H -1.897 1.255 0.642", "H -1.188 -0.340 0.797", "H -0.485 -1.686 1.815", "H -1.741 -0.284 -2.630", "H 1.470 0.378 3.462", "H 0.859 0.016 2.076", "H -1.813 3.583 -2.637", "H -0.398 3.010 -2.441", "H -2.189 0.184 -0.511", "H -1.926 1.221 -2.271", "H 1.000 2.274 2.249", "H 1.372 3.614 1.551", "H -1.465 2.973 -0.289", "H -0.780 2.986 1.130"], "intermediate 1": ["Si 1.435 0.164 -1.166", "Si 0.905 -1.920 -0.219", "Si -0.911 -3.172 -1.033", "Si 2.374 -2.895 1.338", "F 1.920 -2.651 -1.549", "O -2.108 0.294 0.480", "O -0.134 -1.066 1.158", "O 1.473 0.636 2.536", "O -1.307 2.911 -2.144", "O -2.316 0.331 -2.117", "O 0.643 3.184 2.074", "O -1.641 2.800 0.649", "H 2.913 0.363 -1.146", "H 1.024 0.199 -2.599", "H 0.826 1.348 -0.505", "H -1.326 -2.669 -2.377", "H -2.122 -3.128 -0.165", "H -0.546 -4.606 -1.214", "H 3.703 -2.218 1.303", "H 1.891 -2.834 2.747", "H 2.622 -4.330 1.019", "H -1.904 1.296 0.629", "H -1.257 -0.279 0.776", "H -0.476 -1.690 1.819", "H -1.748 -0.289 -2.600", "H 1.455 0.376 3.469", "H 0.854 0.008 2.079", "H -1.799 3.579 -2.648", "H -0.387 2.999 -2.443", "H -2.202 0.206 -0.527", "H -1.925 1.224 -2.266", "H 0.977 2.267 2.255", "H 1.347 3.612 1.564", "H -1.464 2.973 -0.302", "H -0.788 2.976 1.126"], "held point 1": ["Si 1.946 -0.175 -2.671", "Si 1.456 0.011 -0.377", "Si 2.226 2.336 -0.250", "Si 3.067 -0.747 1.162", "F 0.673 -1.654 -0.387", "O -3.236 -0.370 -0.619", "O -0.081 0.584 0.155", "O -0.779 -2.549 1.783", "O -2.038 1.835 -1.276", "O -1.276 1.670 2.381", "O -2.746 -0.631 1.849", "O -1.667 -2.115 -1.703", "H 0.964 0.628 -3.458", "H 3.290 0.404 -2.953", "H 1.927 -1.553 -3.244", "H 2.145 2.922 1.129", "H 1.436 3.290 -1.097", "H 3.649 2.555 -0.666", "H 2.672 -0.330 2.540", "H 4.385 -0.105 0.887", "H 3.294 -2.220 1.210", "H -1.537 -1.962 -2.652", "H -3.066 -0.471 0.412", "H -0.723 -0.133 0.276", "H -0.734 1.630 3.183", "H -0.212 -2.548 2.569", "H -0.187 -2.294 1.045", "H -2.366 2.633 -0.834", "H -1.208 1.591 -0.800", "H -2.854 0.538 -0.888", "H -0.667 1.428 1.647", "H -2.283 0.195 2.136", "H -2.049 -1.335 1.886", "H -2.640 -1.067 -1.077", "H -0.781 -1.991 -1.295"], "the products' complex": ["Si 2.875 1.233 1.872", "Si 2.037 -0.126 0.141", "Si 0.884 -1.934 1.117", "Si 3.799 -0.957 -1.171", "F -3.222 -0.381 2.028", "O -0.656 -0.296 -2.722", "O 1.047 0.754 -0.884", "O -2.520 1.509 -1.623", "O -1.298 1.402 2.615", "O -2.118 -2.339 -1.619", "O -0.670 2.451 0.228", "O -3.616 -0.536 -0.295", "H 3.519 2.458 1.327", "H 1.787 1.647 2.799", "H 3.886 0.468 2.650", "H 1.803 -2.665 2.032", "H 0.399 -2.890 0.085", "H -0.287 -1.463 1.902", "H 4.620 0.150 -1.731", "H 4.673 -1.822 -0.335", "H 3.270 -1.767 -2.301", "H -0.269 -0.324 -3.609", "H -1.981 0.714 2.437", "H 0.057 0.035 -2.121", "H 0.428 1.419 -0.467", "H -1.917 1.946 -0.979", "H -1.918 0.953 -2.165", "H -0.526 0.914 2.943", "H -3.262 0.284 -0.752", "H -1.539 -2.898 -1.079", "H -3.092 -1.281 -0.704", "H -0.895 2.112 1.139", "H -0.391 3.372 0.339", "H -1.516 -1.686 -2.052", "H -3.389 -0.458 0.955"], "held point 2": ["Si 0.598 -1.099 1.330", "Si -1.041 -1.602 -0.281", "Si -0.135 -3.020 -1.935", "Si -2.212 0.237 -1.190", "F -2.199 -2.506 0.514", "O 3.381 -0.700 -1.909", "O -0.121 2.530 1.695", "O -2.580 1.463 2.226", "O -3.235 -1.154 2.810", "O 3.806 1.527 -0.348", "O 1.254 2.513 -0.641", "O 0.950 0.546 -2.650", "H 0.000 -0.490 2.544", "H 1.595 -0.176 0.739", "H 1.284 -2.361 1.720", "H -0.362 -4.432 -1.525", "H 1.327 -2.787 -2.051", "H -0.770 -2.794 -3.259", "H -1.539 1.525 -0.915", "H -3.568 0.255 -0.579", "H -2.363 0.065 -2.658", "H 3.147 -1.452 -1.344", "H 3.593 0.036 -1.284", "H 0.447 2.242 2.425", "H -0.989 2.084 1.852", "H -3.287 1.772 1.639", "H -2.790 0.514 2.403", "H -2.972 -1.751 2.087", "H -2.730 -1.463 3.578", "H 2.901 1.925 -0.388", "H 3.962 1.352 0.592", "H 0.713 2.495 0.191", "H 1.208 3.427 -0.959", "H 0.959 1.243 -1.961", "H 1.769 0.036 -2.467"], "intermediate 2": ["Si 0.845 -1.051 1.257", "Si -0.704 -1.449 -0.467", "Si -0.008 -2.876 -2.197", "Si -2.299 0.151 -1.113", "F -1.713 -2.527 0.422", "O 3.339 -0.478 -1.692", "O -0.246 2.450 1.878", "O -2.614 1.209 2.429", "O -3.075 -1.497 2.602", "O 3.639 2.001 -0.554", "O 0.925 2.482 -0.554", "O 0.660 0.053 -1.795", "H 0.123 -0.840 2.540", "H 1.749 0.097 1.021", "H 1.681 -2.274 1.417", "H -0.465 -4.270 -1.942", "H 1.473 -2.894 -2.321", "H -0.575 -2.439 -3.501", "H -1.889 1.538 -0.783", "H -3.604 -0.124 -0.453", "H -2.507 0.072 -2.584", "H 3.559 0.400 -1.291", "H 3.798 -0.492 -2.545", "H 0.372 2.151 2.561", "H -1.081 1.944 2.046", "H -3.347 1.547 1.892", "H -2.757 0.232 2.472", "H -2.615 -1.953 1.870", "H -2.679 -1.861 3.409", "H 2.682 2.238 -0.491", "H 3.949 1.963 0.363", "H 0.469 2.466 0.330", "H 0.608 3.282 -1.000", "H 0.691 0.957 -1.395", "H 1.614 -0.211 -1.837"], "saddle 2": ["Si 2.513 0.835 2.253", "Si 1.246 -0.287 0.626", "Si 0.645 -2.534 0.974", "Si 3.230 -0.865 -0.687", "F -0.336 0.265 1.522", "O 0.146 -0.470 -2.965", "O 0.619 0.659 -0.701", "O -3.175 1.556 -1.322", "O -0.869 2.848 2.051", "O -1.904 -1.965 -2.028", "O -0.825 2.601 -0.630", "O -2.549 -0.579 0.267", "H 2.887 2.183 1.737", "H 1.845 1.034 3.569", "H 3.783 0.094 2.494", "H 1.801 -3.211 1.627", "H 0.429 -3.223 -0.331", "H -0.560 -2.784 1.813", "H 4.124 0.310 -0.950", "H 4.111 -1.876 -0.021", "H 2.944 -1.433 -2.045", "H -0.592 -1.075 -2.684", "H -1.732 2.982 2.473", "H 0.517 0.222 -1.617", "H -0.087 1.578 -0.637", "H -3.094 0.770 -0.728", "H -3.946 2.046 -0.998", "H -0.728 1.875 2.047", "H -3.163 -0.990 0.893", "H -1.590 -2.849 -1.786", "H -2.130 -1.531 -1.170", "H -1.734 2.291 -0.912", "H -0.912 2.849 0.330", "H 0.862 -1.054 -3.262", "H -1.778 -0.273 0.801"]}, "notes_on_the_results": {"doubts": ["The highest point of the climb is held point 1, and no saddle, so the barrier is only a rough one."]}, "run_times": ["search by a learned potential (OrbMol-v2) plus a model of solvation (35 atoms): 1,093 s on 32 vCPUs (AMD EPYC).", "convergence of saddles, with the descents to their ends, by B3LYP-D4 in C-PCM water, in PySCF, 4 runs (35 atoms): 1,013 to 2,397 s each on 16 vCPUs (AMD EPYC).", "relaxation of the lowest candidates by B3LYP-D4 in C-PCM water, in PySCF, 5 runs (35 atoms): 68 to 1,228 s each on 16 vCPUs (AMD EPYC).", "vibrations by B3LYP-D4 in C-PCM water, in PySCF, 8 runs (35 atoms): 930 to 1,408 s each on 32 vCPUs (AMD EPYC, Intel Xeon).", "def2-TZVPD single points in PySCF, in four functionals in SMD water, and in ωB97M-V also in C-PCM and a vacuum, 9 runs (35 atoms): 765 to 1,025 s each on 8 vCPUs (AMD EPYC, Intel Xeon).", "search by a learned potential (OrbMol-v2) plus a model of solvation, 5 runs (14 to 35 atoms): 19 to 1,094 s each on 16 vCPUs (AMD EPYC).", "relaxed scan of a bond by B3LYP-D4 in C-PCM water, in PySCF (35 atoms): 519 s on 16 vCPUs (Intel Xeon).", "relaxation of the lowest candidates by B3LYP-D4 in C-PCM water, in PySCF, 5 runs (2 to 21 atoms): 12 to 242 s each on 4 vCPUs (AMD EPYC).", "vibrations by B3LYP-D4 in C-PCM water, in PySCF, 3 runs (14 to 21 atoms): 125 to 243 s each on 16 vCPUs (AMD EPYC).", "search by a learned potential (OrbMol-v2) plus a model of solvation, 2 runs (2 to 3 atoms): 10 to 11 s each on 4 vCPUs (AMD EPYC).", "vibrations by B3LYP-D4 in C-PCM water, in PySCF, 2 runs (2 to 3 atoms): 7 s each on 4 vCPUs (AMD EPYC).", "def2-TZVPD single points in PySCF, in four functionals in SMD water, and in ωB97M-V also in C-PCM and a vacuum, 5 runs (2 to 21 atoms): 11 to 243 s each on 4 vCPUs (AMD EPYC)."]}